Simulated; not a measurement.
{"formula": "CeMg", "space_group": "P4/mmm", "property": "altermagnetism and spin splitting", "method": {"name": "r²SCAN", "program": "dft", "known_error": "Its classing of a given order agreed with a second analysis for all 137 antiferromagnets in our tests, so it is as sure as the calculated order and structure."}, "notes": ["The remaining notes are on the crystal's structure and ground state.", "r²SCAN leaves the 4f electron of trivalent Ce at the Fermi level, which can make an insulator a metal. A partly filled 4f shell has several states in r²SCAN, and a calculation can end in one that is up to 0.1 eV per atom above the lowest.", "r²SCAN can give a metal moments that are too large, or that the real one lacks, and can choose the wrong order."], "caution": "The crystal's structure or ground state is in some doubt; see the notes after the results.", "structure": {"cell": {"a": 3.826, "c": 4.101}, "sites": [["Ce", "1a", 0, 0, 0], ["Mg", "1d", 0.5, 0.5, 0.5]], "relaxed_in": "r²SCAN", "starting_structure": "a calculated one from the Materials Project"}, "values": {"is_altermagnet": false, "largest_spin_moment_within_a_sphere_μB": 1.22}, "measured": ["Measured on CeMg (CsCl type, Pm-3m): ordered moment 1.85 μB (for Ce, 4.2 K)."], "ground_state": {"method": "r²SCAN", "program": "dft", "energy_above_hull_meV_per_atom": 44, "magnetic_order": "antiferromagnetic"}, "notes_on_the_results": {"notes": ["In the calculated order, spins are parallel out to 3.83 Å, and opposed in all of the Ce–Ce pairs at 4.10 Å and in none at 5.41 Å. The real crystal's pattern can be another.", "It isn't an altermagnet, since a translation takes one spin's atoms to the other's, which makes the two spins' bands the same at every k-point. None of the orders that were searched is one.", "The remaining notes are on the crystal's structure and ground state.", "The crystal's relaxation began in space group Pm-3m with 2 atoms in the primitive cell, and didn't keep that symmetry.", "Another structure of this formula, one from the Materials Project in space group C2/m, lies 7 meV per atom below the crystal."]}}